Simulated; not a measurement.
{"formula": "ErVO4", "space_group": "I4_1/amd", "property": "refractive index and optical absorption", "method": {"name": "r²SCAN by independent particles, moved to HSE06's gap, without excitons, local fields, phonons or spin–orbit coupling", "program": "our DFT code"}, "notes": ["The 4f electrons of Er are held in the core, so every transition from or to them is missing, and the real crystal can absorb light below these onsets.", "The onsets share the error of HSE06's gap. In our tests on 35 oxides of early transition metals to which it gave over 4 eV, HSE06's gap was always wider than the measured one, mostly an edge of absorption, by 1.0 eV on average.", "The remaining notes are on the crystal's structure and ground state.", "Er is calculated as trivalent, with its 4f electrons held in the core, so their moment and levels are left out. Its PAW file is pslibrary's, regenerated with an added f projector that was set by agreement with VASP.", "The gap in r²SCAN is usually too narrow, but the 4f levels that are left out, above all Pr's and Tb's, can really lie inside a wide gap, and make the real one narrower still."], "structure": {"origin_choice": 2, "cell": {"a": 7.06, "c": 6.233}, "sites": [["Er", "4a", 0, 0.75, 0.125], ["V", "4b", 0, 0.25, 0.375], ["O", "16h", 0, 0.0646, 0.1996]], "relaxed_in": "r²SCAN", "starting_structure": "a measured one from the Crystallography Open Database"}, "values": {"refractive_index_at_long_wavelengths": 2.04, "electronic_permittivity": 4.16, "refractive_index_at_589_nm": 2.09, "refractive_index_at_589_nm_by_polarisation": {"across c": 2.03, "along c": 2.21}, "birefringence_at_long_wavelengths": 0.171, "birefringence_at_589_nm": 0.186, "abbe_number": 28, "onset_of_direct_absorption_at_1_per_μm_eV": 4.84, "onset_above_band_gap_eV": 0.36, "onset_of_direct_absorption_at_10_per_μm_eV": 5.24, "direct_absorption_at_589_nm_per_μm": 0, "efficiency_of_an_ideal_solar_cell_0.5_μm_thick_by_direct_absorption_percent": 0.0}, "ground_state": {"method": "r²SCAN", "program": "our DFT code", "energy_above_hull_meV_per_atom": 0, "magnetic_order_without_4f_moments": "none"}, "notes_on_the_results": {"notes": ["Every transition is moved up by 1.15 eV, which makes the least direct gap 4.48 eV, as in HSE06. That is also its band gap.", "The transition across r²SCAN's least direct gap, at Γ, is forbidden or nearly so: its Kane energy 2|p|²/m is under 0.01 eV. The first transition at that point whose mean Kane energy is 1 eV or more lies 0.46 eV higher.", "Direct absorption that is under 1 per μm, but can still matter in a thick piece, begins at the least direct gap of 4.48 eV.", "The polarisations' onsets lie close together: their spread, from where one reaches 1 per μm to where all do, is 0.08 eV.", "Up to 11 eV, the mean ε₂, smoothed, has peaks of 6.0 at 5.6 eV, 4.1 at 6.3 eV and 6.6 at 8.1 eV."], "on_the_method": {"known_error": "We have no test with 4f electrons held in the core, and in our tests on 54 other crystals with direct gaps over 1.2 eV, it missed the refractive index measured below the gap by 3% on average."}}, "run_times": {"this_property": ["Our DFT code, HSE06 single point with band energies (12 atoms, 32 k-points, bands at 1 k-point): 19 s on 16 vCPUs (AMD EPYC).", "Our DFT code, r²SCAN single point with independent-particle optics, 2 runs (12 atoms, 5×5×5 k-mesh): 8 s (1 k-point for the optics, 39 empty bands) and 64 s (55 empty bands) on 4 vCPUs (AMD EPYC).", "Together these used 9.9 vCPU-minutes."]}}